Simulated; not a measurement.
{"formula": "C8H21Cl2NOPdS2", "space_group": "P-1", "property": "orbital make-up of the electronic states", "method": {"name": "r²SCAN+rVV10, with Löwdin's projections of the states", "program": "our DFT code", "known_error": "In our tests on 61 crystals, our DFT code and VASP agreed within 0.05 eV on a centre and 1 point on a share nine times in ten, but another choice of orbitals often changes a share by 10 to 60% of itself, and typically moves a centre by 0.1 eV, or by 0.3 for an early metal's d and 0.7 for a metal's p."}, "notes": ["Our DFT code projects the states on free atoms' orbitals, made orthogonal by Löwdin's method, and our own script averages over energy, so counts and shares are approximate.", "A shell's centre is the mean energy of the middle 80% of its filled states, over all its element's atoms, and its marks are the means around their 10% and 90% points. Its count includes its share of the bonds, so a formally empty shell has one too.", "What a shell has below the lowest energy that is counted, as in the 2s bands of N, O and F, is left out, so its count can be short.", "Energies are from the valence-band top, and states are counted down to −12 eV. A shell may have gaps between its marks, so its centre is a mean and needn't be a level. Weight in a distant band can pull a mark far out, and the centre too.", "The shares of the highest filled and the lowest empty state are means over any states that are degenerate with them. Those within 0.3 eV can differ, since a flatter band nearby can outweigh that state.", "The rest of the states lies in shells that aren't named, such as most elements' outer s, or in no orbital, as between the atoms. Most metals' empty p shells aren't projected on, so their neighbours' counts and shares take in part of that weight.", "The remaining notes are on the crystal's structure and ground state.", "In a crystal of molecules, the gap in r²SCAN+rVV10 was typically 35 to 45% narrower than by G₀W₀ in our tests."], "structure": {"cell": {"a": 5.098, "b": 11.299, "c": 12.571, "alpha": 86.48, "beta": 89, "gamma": 77.21}, "sites": [["N", "2i", 0.207, 0.2691, 0.3577], ["H", "2i", -0.0053, 0.268, 0.855], ["H", "2i", 0.0284, 0.138, 0.4412], ["H", "2i", 0.0381, 0.8404, 0.698], ["H", "2i", 0.0518, 0.4271, 0.6345], ["H", "2i", 0.0858, 0.8135, 0.3848], ["H", "2i", 0.0879, 0.5285, 0.8574], ["H", "2i", 0.0849, 0.1277, 0.1297], ["H", "2i", 0.1189, 0.6313, 0.5554], ["H", "2i", 0.1537, 0.5282, 0.0642], ["H", "2i", 0.1581, 0.62, 0.6953], ["H", "2i", 0.1195, 0.9175, 0.0561], ["H", "2i", 0.1202, 0.9126, 0.1967], ["H", "2i", 0.2196, 0.1781, 0.62], ["H", "2i", 0.2483, 0.4861, 0.4255], ["H", "2i", 0.2484, 0.3229, 0.7815], ["H", "2i", 0.2595, 0.3109, 0.9222], ["H", "2i", 0.3044, 0.9628, 0.3438], ["H", "2i", 0.336, 0.2663, 0.4215], ["H", "2i", 0.3613, 0.0858, 0.0439], ["H", "2i", 0.4244, 0.8648, 0.1251], ["H", "2i", 0.5136, 0.0458, 0.4025], ["Pd", "2i", 0.4274, 0.2889, 0.2227], ["C", "2i", 0.014, 0.6224, 0.6313], ["C", "2i", 0.0377, 0.5384, 0.1382], ["C", "2i", 0.1033, 0.4893, 0.3618], ["C", "2i", 0.1164, 0.1528, 0.3626], ["C", "2i", 0.1247, 0.3328, 0.8536], ["C", "2i", 0.2331, 0.9313, 0.1255], ["C", "2i", 0.2726, 0.0608, 0.1194], ["C", "2i", 0.3561, 0.0513, 0.3433], ["O", "2i", 0.085, 0.129, 0.6294], ["S", "2i", 0.2979, 0.4962, 0.2394], ["S", "2i", 0.4821, 0.9194, 0.7832], ["Cl", "2i", 0.327, 0.6909, 0.9307], ["Cl", "2i", 0.4865, 0.7102, 0.4303]], "relaxed_in": "r²SCAN+rVV10", "starting_structure": "a measured one from the Crystallography Open Database"}, "values": {"filled_shells": {"N 2p": {"electrons_per_atom": 3.7, "centre_eV": -5.59, "lower_mark_eV": -9.6, "upper_mark_eV": -1.6}, "H 1s": {"electrons_per_atom": 0.6, "centre_eV": -5.06, "lower_mark_eV": -9.7, "upper_mark_eV": -2.5}, "Pd 4d": {"electrons_per_atom": 8.9, "centre_eV": -1.61, "lower_mark_eV": -4.3, "upper_mark_eV": -0.2}, "C 2p": {"electrons_per_atom": 3.1, "centre_eV": -4.74, "lower_mark_eV": -7.8, "upper_mark_eV": -2.5}, "O 2p": {"electrons_per_atom": 5.0, "centre_eV": -3.14, "lower_mark_eV": -6.8, "upper_mark_eV": -0.8}, "S 3p": {"electrons_per_atom": 3.8, "centre_eV": -3.19, "lower_mark_eV": -7.0, "upper_mark_eV": -0.5}, "Cl 3p": {"electrons_per_atom": 5.6, "centre_eV": -1.04, "lower_mark_eV": -2.9, "upper_mark_eV": -0.3}}, "shares_within_0.3_eV_of_the_valence_band_top_percent": {"Pd 4d": 40, "Cl 3p": 32, "S 3p": 15, "C 2p": 4, "N 2p": 2, "H 1s": 2, "O 2p": 1, "the rest": 4}, "shares_within_0.3_eV_of_the_conduction_band_bottom_percent": {"Pd 4d": 38, "S 3p": 29, "Cl 3p": 11, "N 2p": 10, "H 1s": 2, "C 2p": 2, "the rest": 8}, "shares_of_the_highest_filled_state_percent": {"S 3p": 36, "Cl 3p": 35, "Pd 4d": 19, "C 2p": 5, "O 2p": 2, "H 1s": 2, "the rest": 1}, "shares_of_the_lowest_empty_state_percent": {"Pd 4d": 38, "S 3p": 29, "Cl 3p": 11, "N 2p": 10, "H 1s": 3, "C 2p": 2, "the rest": 9}}, "ground_state": {"method": "r²SCAN+rVV10", "program": "our DFT code", "energy_above_hull_meV_per_atom": 93, "magnetic_order": "none"}, "run_times": {"this_property": ["Our DFT code, r²SCAN+rVV10 single point with density of states (72 atoms, 45 k-points, 275-point k-mesh for the density of states): 4.1 min on 16 vCPUs (Intel Xeon)."]}}